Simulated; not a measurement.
{"formula": "In2GeI8", "space_group": "C2/m", "property": "refractive index and optical absorption", "method": {"name": "r²SCAN+rVV10 by independent particles, moved to HSE06's gap, without excitons, local fields, phonons or spin–orbit coupling", "program": "dft", "known_error": "In our tests on 54 crystals with direct gaps over 1.2 eV, it missed the refractive index measured below the gap by 3% on average, while Abbe numbers were about a quarter too high, and absorption near the edge was often only half the measured."}, "notes": ["Local fields would lower the index and the absorption most for light polarised perpendicular to its chains. If p, d or f levels of I form a band edge, spin–orbit coupling mixes them, which can brighten a weak or forbidden transition, though not one that parity forbids, and can shrink the spread between polarisations.", "The onsets share the error of HSE06's gap. In our tests on 31 oxides and halides of Zn, Cd, Ga, In, Ge, Sn or Sb, HSE06's gap was nearly always narrower than the measured one, by 0.55 eV on average.", "Coordinates of k are in the reciprocal axes of the conventional cell.", "The remaining notes are on the crystal's structure and ground state.", "The gap of a halide in r²SCAN+rVV10 is typically 25 to 35% too narrow, by our tests."], "caution": "Some of these results are doubtful; see the notes after them.", "values": {"refractive_index_at_long_wavelengths": 2.28, "electronic_permittivity": 5.2, "refractive_index_at_589_nm": 2.46, "refractive_index_at_589_nm_by_polarisation": {"along b": 2.37, "at 31° from c": 2.48, "at 30° from a": 2.52}, "birefringence_at_long_wavelengths": 0.115, "birefringence_at_589_nm": 0.156, "abbe_number": null, "onset_of_direct_absorption_at_1_per_μm_eV": 2.61, "onset_above_band_gap_eV": 0.34, "onset_of_direct_absorption_at_10_per_μm_eV": 3.36, "direct_absorption_at_589_nm_per_μm": 0, "efficiency_of_an_ideal_solar_cell_0.5_μm_thick_by_direct_absorption_percent": 8.9}, "structure": {"cell": {"a": 15.064, "b": 8.604, "c": 7.043, "beta": 91.36}, "sites": [["In", "4i", 0.1718, 0, 0.6088], ["Ge", "2a", 0, 0, 0], ["I", "4i", 0.1761, 0, 0.2193], ["I", "4i", 0.3415, 0, 0.7348], ["I", "8j", 0.0767, 0.2475, 0.7532]], "relaxed_in": "r²SCAN+rVV10", "starting_structure": "a calculated one from the Open Quantum Materials Database"}, "ground_state": {"method": "r²SCAN+rVV10", "program": "dft", "energy_above_hull_meV_per_atom": 30, "magnetic_order": "none"}, "notes_on_the_results": {"notes": ["Every transition is moved up by 0.52 eV, which makes the least direct gap 2.52 eV, as in HSE06. The band gap in HSE06 is 2.28 eV, and without phonons nothing is absorbed between the two.", "The transition across r²SCAN+rVV10's least direct gap, at a point near k = (0, 0, 0.08), is weak: its Kane energy 2|p|²/m is 0.31 eV, as a mean over polarisations. The first transition at that point whose mean Kane energy is 1 eV or more lies 1.25 eV higher.", "Some polarisation reaches 1 per μm at 2.55 eV, and at 2.76 eV all of them do, a spread of 0.21 eV. The first polarisation lies along c and the last at 27° from a, 63° apart.", "Up to 10 eV, the mean ε₂, smoothed by 0.1 eV, has peaks of 8.2 at 4.4 eV and 5.1 at 8.3 eV.", "The mean index rises by 0.2059 from 656 to 486 nm, for an Abbe number of 7.1, which doesn't count, since the crystal absorbs at or near those wavelengths.", "Sunlight (AM1.5G) offers 9.3 mA/cm² above the band gap of 2.28 eV, of which a film 500 nm thick on a mirror, with no reflection at its front, absorbs 4.9 by direct transitions. With only the radiative loss of a perfect absorber with that gap, a film's efficiency would be 8.9%.", "Spin–orbit coupling, which is left out, narrows the least direct gap by 0.22 eV, and may move the onsets by as much.", "The remaining notes are on the crystal's structure and ground state.", "The crystal's relaxation moved far from the starting structure."]}, "run_times": {"this_property": ["HSE06 single point with band energies (11 atoms, 30 k-points, bands at 7 k-points): 37 s on 16 vCPUs (AMD EPYC).", "r²SCAN+rVV10 single point with independent-particle optics (11 atoms, 48 k-points, 24-point k-mesh for the optics, 164 bands, k·p interpolation between the k-points): 2.9 min on 4 vCPUs (Intel Xeon).", "r²SCAN+rVV10 single point with independent-particle optics (11 atoms, 48 k-points, 1 k-point for the optics, 25 empty bands): 90 s on 4 vCPUs (Intel Xeon).", "Together these used 27 vCPU-minutes."]}}